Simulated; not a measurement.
{"formula": "Ba3Nb2O2(PO4)4", "space_group": "P-1", "property": "point defect", "of": {"defect": "O vacancy", "site": ["O", "2i", 0.0462, 0.1871, 0.2169]}, "method": {"name": "HSE06 supercell at one k-point, with the atoms held where r²SCAN left them after a search in PBEsol, and corrected for its size", "program": "VASP 6.6.1, with our DFT code for the band gap and the permittivities, and pydefect 0.10.1 for the correction", "known_error": "Seven anion vacancies' levels were 0.5 eV from measured ones on average."}, "notes": ["The remaining notes are on the crystal's structure and ground state.", "In a wide-gap oxide of Ti, V, Nb, Ta, Mo or W, the gap in r²SCAN is typically 0 to 15% below the measured edge of absorption, by our tests."], "caution": "Some of these results are doubtful; see the notes after them.", "values": {"stable_charges": null, "transition_levels": null}, "structure": {"cell": {"a": 4.943, "b": 8.986, "c": 9.564, "alpha": 87.42, "beta": 79.97, "gamma": 78.92}, "sites": [["Ba", "1a", 0, 0, 0], ["Ba", "2i", 0.5056, 0.7706, 0.4067], ["Nb", "2i", 0.2339, 0.6162, 0.7714], ["P", "2i", 0.2034, 0.6306, 0.1396], ["P", "2i", 0.3188, 0.1232, 0.2793], ["O", "2i", 0.034, 0.7525, 0.2406], ["O", "2i", 0.0462, 0.1871, 0.2169], ["O", "2i", 0.0652, 0.4902, 0.1396], ["O", "2i", 0.249, 0.0676, 0.4304], ["O", "2i", 0.232, 0.5691, 0.5956], ["O", "2i", 0.2558, 0.6919, 0.9878], ["O", "2i", 0.4677, 0.2608, 0.2865], ["O", "2i", 0.4881, 0.5718, 0.1913], ["O", "2i", 0.4935, 0.0011, 0.1797]], "relaxed_in": "r²SCAN", "starting_structure": "a measured one from the Crystallography Open Database"}, "ground_state": {"method": "r²SCAN", "program": "our DFT code", "energy_above_hull_meV_per_atom": 0, "magnetic_order": "none"}, "notes_on_the_results": {"notes": ["Charges from +2 to −2 were calculated, in a supercell of 81 atoms whose images lie 11.1 Å apart. There, at one mean-value k-point, away from Γ, VASP relaxed eleven defect structures with PBEsol, and then, with r²SCAN, the best at each charge that the defect held. A relaxation stops, often at its first step in the second functional, once it is predicted to gain under 4 meV more in the first or 8 meV in the second, and that gain is counted. One that runs out of steps may have up to 50 meV left. The size correction (after Kumagai and Oba) uses a static permittivity of 8.2 to 12.4 by axis. Of two sites it is on the one that is lowest at a charge of +2, by 2.43 eV in PBEsol. Its other charges were started only there, and on another site its levels may differ. Of the nine sites that O has, only three were calculated.", "VASP then ran HSE06 on five of the defect's structures and on the perfect cell, with the atoms held. Those are the states that were stable in r²SCAN or might become so, and the hybrid hasn't tested any other charge. The valence-band top is the perfect cell's highest level, moved by r²SCAN's step from its k-point to the true top, and the gap of 4.9 eV is HSE06's by our DFT code.", "Its levels in HSE06 aren't settled, since not every run finished soundly.", "Counting from the valence-band top, the study from r²SCAN's energies, in the same gap, has (+2/+1) at 3.00 eV; (+1/0) at 3.71 eV; (0/−1) at 4.13 eV; (−1/−2) at 4.84 eV. Not all of that study's levels are settled.", "These further numbers aren't settled. By HSE06's own states, at +2, +1, 0 and −1, (+2/+1) lies 2.08 eV below the conduction-band bottom, and (+1/−1) lies 0.83 eV below the conduction-band bottom."]}, "run_times": {"this_property": ["Our DFT code, r²SCAN single point (27 atoms, 24 k-points): 17 s on 4 vCPUs (AMD EPYC).", "Our DFT code, HSE06 single point with band energies (27 atoms, 16 k-points, bands at 1 k-point): 2.6 min on 16 vCPUs (AMD EPYC).", "Our DFT code, r²SCAN single point with band energies (27 atoms, 54 k-points, bands at 4 k-points): 11 s on 16 vCPUs (AMD EPYC).", "Our DFT code, r²SCAN DFPT Γ-point phonons, permittivity and Born charges with their ground state (27 atoms, 24 k-points, further k-points of its own for the field's response): 68 s on 16 vCPUs (AMD EPYC).", "pydefect, finite-size charge corrections, 16 runs: 2 to 3 s each on 4 vCPUs, summing to 35 s.", "Its runs, timed or not, include those on the perfect crystal, and the semilocal search for the defect's structures."]}}